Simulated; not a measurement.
{"material": "amorphous SiO₂/largely crystalline HfO₂ with an oxide layer of 50% Ra and 50% Zr, at 10.9×10¹⁴ cations/cm²", "family": "thinner and thicker dipole layers between amorphous silica and largely crystalline hafnia", "design": {"dopant": "Ra", "codopant": "Zr", "share": 50, "cations": 12}, "added_cations_1e14_per_cm2": {"Ra": 5.44, "Zr": 5.44}, "method": "Learned potentials made this structure. NEP89 quenched the two films, and PET-MAD relaxed them, and then, with every mass set to 25 u, melted the middle of the stack at 5000 K, held it at 3200 K for 4.5 ps, cooled it to 1400 K in 9 ps and then to 100 K, and relaxed it. r²SCAN at 500 eV (PAW, Γ point, dipole correction) then relaxed it for up to 12 steps, towards 0.12 eV/Å. Atoms tagged 0 stayed where the potentials put them, and those tagged 2 moved as one body. The undoped stacks' and crystalline oxides' values were calculated beforehand in the DFT code, with the same PAW files. A threshold shift is the vacuum step of a blank, which is the same stack with a layer of HfO₂, less this stack's. The blank's layer has as many cations as this one. What HSE06 adds to the blank is taken from a blank with eight. No cell was tested for whether bonds still join the silica to the hafnia.", "check_against_measurements": "At this dose the method failed its check. With La, Al and Y, mean shifts from the blank were 0.37 V off, where predicting no shift gives 0.29, though the three came out in the measured order. From the stack with no layer, which wasn't the check's zero, they were 0.20 V off. The measured values were interpolated or scaled from other doses, and the other elements and quantities are unchecked at this one. No measured shift was compared for Ra. No measured shift was compared for Zr.", "limits": "There is no silicon channel, gate metal or fixed charge, and the layer was put at the interface by hand. The potentials have no explicit long-range electrostatics. PET-MAD's energies favour large dipoles more than r²SCAN's do, so it probably exaggerates differences between layers. The slab's free faces can set its gap. The melt's height is fixed by an assumed volume for each oxide, which the added thickness mostly repeats.", "note": "This is one small glass. Its step scatters from glass to glass by 0.6 to 1.2 V, depending on the layer, so only the mean of many is a prediction. A state's shares are as the DFT code divides it among the atoms, and another division would give other shares.", "zero_of_the_shifts": "The blank only adds HfO₂ to HfO₂, which should shift nothing, yet its vacuum step lies 0.41 ± 0.05 V from that of the stack with no layer, for an unknown cause. So the zero of these shifts is unsure by about that much, and those from the blank were mostly more negative than the measured ones.", "threshold_shift_of_all_cells_V": {"mean": -0.946, "standard_error": 0.072, "cells": 127, "mean_from_the_stack_with_no_layer": -0.534}, "r2SCAN": {"vacuum_step_hafnia_less_silica_eV": -0.428, "slab_gap_eV": 3.917, "highest_filled_state_shares": {"O": 0.93, "Si": 0.0, "Hf": 0.04, "Ra": 0.03, "Zr": 0.0}, "lowest_empty_state_shares": {"O": 0.62, "Si": 0.07, "Hf": 0.02, "Ra": 0.12, "Zr": 0.17}, "threshold_shift_V": -1.643, "largest_force_left_eV_per_angstrom": 0.098, "dopants": {"Ra": {"effective_coordination_number": 5.95, "oxygen_bond_angstrom": 2.811, "share_of_its_oxygens_on_Si": 0.34, "share_of_its_oxygens_on_Hf": 0.56}, "Zr": {"effective_coordination_number": 4.46, "oxygen_bond_angstrom": 2.018, "share_of_its_oxygens_on_Si": 0.42, "share_of_its_oxygens_on_Hf": 0.38}}, "Si_O_Si_bridges": 42, "oxygens_on_one_Si": 12, "O_O_bonds": 0}, "structure_from_the_learned_potentials": {"cell_angstrom": [10.5, 10.5, 31.0], "elements": "O O O Si O O Si Si O O O O O O Si O O Si Si O O O Si O O Si Si Si Si O O O Si Si O O O O O O O O O Si O Si O O O O O O Si Si Si O Si O Si O Si O O Si O Si Si O O O O O O O Hf Hf O O O Hf O O O Hf O Hf Hf O O O O Hf O Hf O O Hf O Hf O Hf O O Hf O Hf O O O O O O Hf O O O O Hf Hf Hf O O O O O Hf O Hf O O O Hf Hf Hf O O Hf O Hf O O O O O Ra Zr O O O O O O Ra O Ra Zr O Zr O O O Zr O O O O O Ra O Ra O Ra Zr Zr", "tags": "010101000100110001111001111100000010100001110011001100111000000011110011212111122111122221111111211112222122122221112211222111121211211221221121111111111111111111111111111111", "positions_angstrom": [[1.491, 1.993, 8.668], [1.884, 4.543, 9.706], [9.067, 2.102, 5.162], [5.412, 4.943, 13.797], [9.126, 8.83, 7.32], [8.793, 3.187, 19.567], [10.117, 4.784, 8.044], [3.852, 3.66, 6.331], [1.049, 8.034, 7.387], [3.175, 0.667, 13.153], [8.272, 7.332, 5.32], [5.706, 0.946, 7.889], [7.525, 1.854, 9.836], [0.302, 10.202, 8.644], [5.2, 6.271, 6.946], [8.322, 10.027, 5.125], [3.523, 3.583, 7.891], [1.064, 0.697, 9.638], [4.146, 4.084, 11.395], [9.404, 3.852, 11.962], [5.707, 10.008, 11.757], [2.605, 4.09, 5.419], [10.39, 8.672, 8.322], [3.518, 8.184, 12.707], [8.973, 6.521, 11.591], [6.31, 5.997, 11.171], [6.144, 9.066, 10.488], [8.96, 5.039, 10.955], [1.323, 4.971, 5.793], [8.034, 4.657, 5.516], [4.728, 7.453, 5.94], [4.507, 6.543, 8.393], [7.152, 0.854, 8.64], [3.943, 8.838, 6.236], [2.612, 7.136, 9.915], [4.949, 4.838, 6.241], [9.836, 4.812, 9.616], [9.481, 3.463, 7.34], [6.614, 1.457, 5.443], [8.233, 0.871, 7.421], [0.058, 4.29, 5.054], [7.056, 9.85, 9.417], [1.171, 1.42, 14.88], [3.75, 7.813, 8.989], [1.112, 4.947, 7.422], [1.286, 8.006, 5.774], [2.313, 10.445, 10.33], [3.614, 2.875, 10.435], [4.82, 10.1, 5.809], [6.773, 6.34, 7.207], [4.98, 5.231, 10.601], [10.185, 7.971, 9.774], [9.26, 3.594, 5.723], [5.319, 1.043, 6.299], [2.584, 3.18, 9.125], [4.583, 8.766, 10.018], [2.466, 0.496, 14.681], [9.29, 6.03, 7.404], [9.034, 8.709, 5.695], [0.013, 8.662, 5.046], [8.076, 6.075, 6.323], [2.578, 8.879, 5.386], [1.52, 6.485, 5.296], [8.101, 0.973, 5.798], [2.896, 5.01, 11.92], [2.114, 5.797, 10.697], [10.228, 7.514, 11.333], [0.883, 6.367, 11.536], [3.565, 8.89, 7.815], [4.25, 2.17, 5.903], [3.728, 0.9, 15.628], [6.495, 4.422, 14.878], [6.883, 5.371, 25.248], [2.132, 9.359, 14.85], [4.171, 5.608, 25.348], [1.676, 0.213, 20.359], [6.03, 2.081, 19.901], [0.485, 1.814, 20.133], [9.543, 4.045, 16.215], [4.288, 1.706, 25.387], [8.195, 0.257, 25.39], [3.238, 9.23, 23.289], [5.26, 5.06, 19.636], [9.403, 2.145, 21.469], [8.776, 0.462, 20.551], [6.953, 7.299, 24.561], [1.389, 3.564, 23.778], [5.25, 7.321, 25.78], [10.469, 3.489, 25.367], [5.66, 0.367, 21.964], [7.442, 8.856, 20.812], [1.489, 7.101, 20.523], [0.958, 3.874, 18.195], [0.132, 8.226, 17.909], [8.311, 1.285, 23.026], [0.106, 5.573, 19.995], [9.546, 9.079, 25.183], [2.956, 0.722, 21.914], [4.155, 5.423, 21.481], [8.054, 3.747, 22.049], [6.889, 3.978, 20.126], [8.012, 8.057, 25.954], [8.298, 6.182, 23.416], [9.161, 5.108, 24.941], [5.678, 1.955, 23.954], [4.375, 2.029, 21.288], [2.702, 2.115, 24.305], [4.881, 5.396, 23.533], [0.5, 10.199, 21.896], [2.317, 5.021, 24.784], [2.966, 10.498, 25.547], [8.47, 9.012, 23.472], [6.373, 3.877, 23.799], [1.091, 10.11, 18.413], [2.95, 3.566, 21.933], [10.166, 8.33, 19.814], [10.244, 6.768, 25.427], [4.161, 8.935, 25.017], [4.463, 9.111, 21.647], [6.838, 0.165, 19.873], [4.618, 3.656, 25.862], [5.479, 0.016, 25.507], [8.006, 3.296, 24.846], [0.257, 3.772, 21.687], [10.429, 7.285, 22.033], [9.411, 5.459, 21.731], [4.958, 7.236, 21.281], [9.372, 1.8, 24.724], [5.546, 3.753, 21.816], [0.193, 0.351, 25.334], [4.132, 7.594, 16.249], [9.619, 4.743, 18.424], [6.815, 0.116, 23.881], [9.29, 9.075, 21.524], [2.415, 6.455, 22.271], [2.864, 7.349, 25.243], [1.675, 0.219, 23.814], [2.611, 8.824, 20.549], [1.281, 6.826, 24.036], [5.786, 8.77, 23.614], [0.301, 1.847, 23.233], [0.07, 5.171, 23.514], [0.823, 8.795, 24.15], [10.034, 9.075, 16.148], [3.464, 5.213, 17.468], [1.616, 3.573, 20.144], [8.262, 1.312, 13.012], [8.947, 6.665, 14.694], [1.762, 7.274, 18.296], [6.623, 7.523, 10.711], [7.375, 10.362, 18.05], [7.388, 4.908, 10.632], [0.791, 3.839, 14.066], [10.329, 8.567, 12.529], [3.588, 9.742, 17.595], [8.837, 1.952, 11.371], [6.138, 6.008, 12.793], [3.183, 7.478, 14.568], [0.073, 1.236, 10.8], [1.35, 6.695, 14.85], [4.963, 3.647, 12.76], [3.583, 9.842, 11.737], [3.069, 2.044, 19.711], [8.006, 5.729, 20.316], [5.03, 9.696, 19.739], [2.698, 5.421, 19.986], [4.063, 5.514, 14.446], [6.684, 7.378, 18.902], [9.353, 6.583, 17.507], [5.92, 1.237, 14.079], [7.472, 4.771, 17.796], [9.65, 1.155, 17.326], [10.369, 8.015, 14.524], [8.107, 5.298, 15.934]]}, "structure_after_r2SCAN": {"cell_angstrom": [10.5, 10.5, 31.0], "elements": "O O O Si O O Si Si O O O O O O Si O O Si Si O O O Si O O Si Si Si Si O O O Si Si O O O O O O O O O Si O Si O O O O O O Si Si Si O Si O Si O Si O O Si O Si Si O O O O O O O Hf Hf O O O Hf O O O Hf O Hf Hf O O O O Hf O Hf O O Hf O Hf O Hf O O Hf O Hf O O O O O O Hf O O O O Hf Hf Hf O O O O O Hf O Hf O O O Hf Hf Hf O O Hf O Hf O O O O O Ra Zr O O O O O O Ra O Ra Zr O Zr O O O Zr O O O O O Ra O Ra O Ra Zr Zr", "tags": "010101000100110001111001111100000010100001110011001100111000000011110011212111122111122221111111211112222122122221112211222111121211211221221121111111111111111111111111111111", "positions_angstrom": [[1.491, 1.993, 8.668], [1.871, 4.541, 9.684], [9.067, 2.102, 5.162], [5.325, 4.985, 13.754], [9.126, 8.83, 7.32], [8.929, 3.275, 19.36], [10.117, 4.784, 8.044], [3.852, 3.66, 6.331], [1.049, 8.034, 7.387], [3.408, 0.804, 13.144], [8.272, 7.332, 5.32], [5.706, 0.946, 7.889], [7.534, 1.871, 9.805], [0.34, 10.181, 8.657], [5.2, 6.271, 6.946], [8.322, 10.027, 5.125], [3.523, 3.583, 7.891], [1.102, 0.69, 9.649], [4.164, 4.085, 11.355], [9.433, 3.865, 11.989], [5.801, 9.982, 11.729], [2.605, 4.09, 5.419], [10.39, 8.672, 8.322], [3.518, 8.267, 12.647], [8.979, 6.525, 11.578], [6.308, 5.987, 11.143], [6.187, 9.047, 10.464], [8.973, 5.029, 10.976], [1.323, 4.971, 5.793], [8.034, 4.657, 5.516], [4.728, 7.453, 5.94], [4.507, 6.543, 8.393], [7.152, 0.854, 8.64], [3.943, 8.838, 6.236], [2.599, 7.145, 9.884], [4.949, 4.838, 6.241], [9.827, 4.801, 9.612], [9.481, 3.463, 7.34], [6.614, 1.457, 5.443], [8.233, 0.871, 7.421], [0.058, 4.29, 5.054], [7.078, 9.836, 9.368], [1.331, 1.616, 14.752], [3.762, 7.823, 8.999], [1.112, 4.947, 7.422], [1.286, 8.006, 5.774], [2.392, 10.492, 10.311], [3.614, 2.867, 10.413], [4.82, 10.1, 5.809], [6.773, 6.34, 7.207], [5.001, 5.209, 10.534], [10.162, 7.928, 9.732], [9.26, 3.594, 5.723], [5.319, 1.043, 6.299], [2.58, 3.175, 9.125], [4.621, 8.763, 9.998], [2.67, 0.744, 14.663], [9.29, 6.03, 7.404], [9.034, 8.709, 5.695], [0.013, 8.662, 5.046], [8.076, 6.075, 6.323], [2.578, 8.879, 5.386], [1.52, 6.485, 5.296], [8.101, 0.973, 5.798], [2.916, 5.021, 11.865], [2.116, 5.804, 10.67], [10.228, 7.515, 11.301], [0.881, 6.365, 11.507], [3.565, 8.89, 7.815], [4.25, 2.17, 5.903], [3.844, 1.279, 15.645], [6.41, 4.436, 14.825], [7.07, 5.503, 25.034], [2.484, 9.6, 14.914], [4.358, 5.74, 25.134], [1.867, 0.353, 20.154], [6.183, 2.211, 19.705], [0.667, 1.942, 19.923], [9.521, 4.086, 15.984], [4.474, 1.838, 25.174], [8.382, 0.389, 25.176], [3.42, 9.372, 23.086], [5.415, 5.183, 19.465], [9.571, 2.262, 21.227], [8.958, 0.583, 20.299], [7.139, 7.431, 24.348], [1.575, 3.696, 23.565], [5.436, 7.453, 25.567], [10.655, 3.621, 25.153], [5.83, 0.503, 21.786], [7.624, 8.985, 20.586], [1.68, 7.238, 20.298], [1.03, 3.994, 18.006], [0.33, 8.387, 17.715], [8.499, 1.411, 22.808], [0.315, 5.691, 19.812], [9.732, 9.211, 24.969], [3.108, 0.866, 21.735], [4.327, 5.55, 21.269], [8.201, 3.891, 21.851], [7.042, 4.092, 19.922], [8.198, 8.189, 25.741], [8.485, 6.313, 23.203], [9.348, 5.24, 24.728], [5.865, 2.087, 23.741], [4.542, 2.155, 21.103], [2.888, 2.247, 24.092], [5.068, 5.527, 23.319], [0.659, 10.346, 21.67], [2.503, 5.153, 24.571], [3.152, 10.63, 25.333], [8.657, 9.144, 23.259], [6.56, 4.009, 23.586], [1.284, 10.218, 18.23], [3.094, 3.704, 21.738], [10.34, 8.429, 19.602], [10.431, 6.9, 25.214], [4.347, 9.067, 24.803], [4.662, 9.225, 21.454], [7.02, 0.302, 19.626], [4.805, 3.788, 25.648], [5.666, 0.148, 25.294], [8.193, 3.427, 24.632], [0.39, 3.901, 21.452], [10.594, 7.418, 21.824], [9.586, 5.599, 21.525], [5.151, 7.352, 21.1], [9.559, 1.932, 24.51], [5.701, 3.874, 21.622], [0.38, 0.483, 25.121], [4.395, 7.674, 16.061], [9.712, 4.936, 18.292], [7.002, 0.247, 23.668], [9.455, 9.205, 21.293], [2.584, 6.597, 22.063], [3.051, 7.481, 25.029], [1.861, 0.351, 23.6], [2.801, 8.962, 20.358], [1.467, 6.958, 23.822], [5.972, 8.902, 23.4], [0.486, 1.99, 23.022], [0.251, 5.293, 23.298], [1.009, 8.927, 23.937], [10.109, 9.236, 15.974], [3.672, 5.269, 17.297], [1.763, 3.721, 19.929], [8.248, 1.222, 12.909], [8.741, 6.775, 14.568], [1.943, 7.412, 18.092], [6.654, 7.493, 10.64], [7.409, 10.539, 17.781], [7.4, 4.881, 10.662], [0.98, 4.091, 14.033], [10.324, 8.612, 12.445], [3.846, 9.866, 17.45], [8.863, 1.966, 11.354], [6.07, 6.048, 12.752], [3.194, 7.669, 14.548], [0.094, 1.212, 10.791], [1.31, 6.907, 14.782], [4.956, 3.669, 12.724], [3.699, 9.952, 11.748], [3.242, 2.159, 19.522], [8.262, 5.808, 20.017], [5.221, 9.834, 19.588], [2.872, 5.554, 19.789], [3.962, 5.542, 14.381], [6.754, 7.507, 18.669], [9.517, 6.697, 17.285], [6.082, 1.441, 14.308], [7.527, 4.885, 17.671], [9.989, 1.411, 17.179], [10.202, 8.046, 14.446], [8.083, 5.316, 15.802]]}, "run_times": ["melt and quench of 2 cells with the learned potential PET-MAD, 64 runs (174 atoms): 2,303 to 6,166 s each on 4 vCPUs (AMD EPYC, Intel Xeon).", "r²SCAN relaxation, 127 runs (174 atoms): 258 to 2,136 s each on 16 vCPUs (AMD EPYC, Intel Xeon).", "HSE06 single point, 4 runs (174 atoms): 678 to 1,135 s each on 16 vCPUs (AMD EPYC)."]}